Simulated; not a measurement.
{"formula": "SrCrO4", "space_group": "I4_1/a", "property": "electric field gradients and quadrupole couplings", "method": {"name": "r²SCAN", "program": "dft", "known_error": "In our tests on 74 crystals, 83 quadrupole couplings of various elements lay typically 10% from the measured ones, and within 25% four times in five, though small ones can be far off."}, "notes": ["The gradients are for atoms at rest. Vzz is the tensor's principal value of largest size. A coupling is the size of eQVzz/h, for the isotope's tabulated quadrupole moment Q (Stone, IAEA, INDC(NDS)-0833, 2021).", "The remaining notes are on the crystal's structure and ground state.", "In a chromate or an alkali metal's vanadate, the gap in r²SCAN can be too wide, as four were by 15 to 23% in our tests."], "values": {"sites": {"Sr": {"Vzz_1e21_V_per_m2": -3.33, "asymmetry": 0.0, "isotope": "87Sr", "quadrupole_coupling_size_MHz": 24.5, "highest_NQR_line_MHz": 4.09}, "Cr": {"Vzz_1e21_V_per_m2": 1.87, "asymmetry": 0.0, "isotope": "53Cr", "quadrupole_coupling_size_MHz": 6.8, "highest_NQR_line_MHz": 3.4}, "O": {"Vzz_1e21_V_per_m2": 3.84, "asymmetry": 0.24, "Vzz_axis": "towards a neighbouring Cr", "isotope": "17O", "quadrupole_coupling_size_MHz": 2.38, "highest_NQR_line_MHz": 0.705}}}, "measured": ["Measured on SrCrO4 (P21/c): field gradient asymmetry 0.33 (for Sr, by nuclear magnetic resonance).", "Measured on SrCrO4 (P21/c): quadrupole coupling 35 MHz (for Sr, for ⁸⁷Sr, by nuclear magnetic resonance)."], "structure": {"origin_choice": 2, "cell": {"a": 5.189, "c": 12.325}, "sites": [["Sr", "4a", 0, 0.25, 0.125], ["Cr", "4b", 0, 0.25, 0.625], ["O", "16f", 0.1067, 0.0101, 0.6995]], "relaxed_in": "r²SCAN", "starting_structure": "a calculated one from the Open Quantum Materials Database"}, "ground_state": {"method": "r²SCAN", "program": "dft", "energy_above_hull_meV_per_atom": 14, "magnetic_order": "none"}, "notes_on_the_results": {"notes": ["By Löwdin's projections, O's p orbital along the axis of Vzz holds 1.50 electrons, and the two across it 1.62 each on average. These counts move charge from anions to cations, so they compare only between sites with like neighbours, and to about 0.03 electron. In our tests an imbalance of under 0.2 electron followed the gradient poorly.", "The remaining notes are on the crystal's structure and ground state.", "The crystal lies 14 meV per atom above another structure of this formula, a measured one (COD 9014695) in space group P2_1/c."]}, "run_times": {"this_property": ["r²SCAN single point with electric field gradients (12 atoms, 245 k-points): 9 s on 4 vCPUs (AMD EPYC).", "r²SCAN single point (12 atoms, 245 k-points): 10 s on 4 vCPUs (AMD EPYC).", "Together these used 76 vCPU-seconds."]}}